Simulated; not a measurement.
{"formula": "Cu2PdGe", "space_group": "Fmmm", "property": "electric field gradients and quadrupole couplings", "method": {"name": "r²SCAN", "program": "our DFT code", "known_error": "In our tests on 74 crystals, 83 quadrupole couplings of various elements lay typically 10% from the measured ones, and within 25% four times in five, though small ones can be far off."}, "notes": ["The gradients are for atoms at rest. Vzz is the tensor's principal value of largest size. A coupling is the size of eQVzz/h, for the isotope's tabulated quadrupole moment Q (Stone, IAEA, INDC(NDS)-0833, 2021). A site's number counts its element's sites in the structure's order.", "The gradient at Pd is what is left of large parts that cancel. In our repeats of gradients over 0.3 × 10²¹ V/m² that passed our other checks, our DFT code's and VASP's sizes differed by over a quarter at 3 of 36 sites of Pd and 12 of 55 of Pt."], "caution": "Some of these results are doubtful; see the notes after them.", "structure": {"cell": {"a": 6.947, "b": 7.697, "c": 7.948}, "sites": [["Cu", "8f", 0.25, 0.25, 0.25], ["Cu", "8i", 0, 0, 0.225], ["Pd", "8g", 0.2917, 0, 0], ["Ge", "8h", 0, 0.2275, 0]], "relaxed_in": "r²SCAN", "starting_structure": "a calculated one from the Alexandria database"}, "values": {"sites": {"Cu1": {"Vzz_1e21_V_per_m2": -4.04, "asymmetry": 0.24, "Vzz_axis": "along b", "isotope": "63Cu", "quadrupole_coupling_size_MHz": 21.5, "highest_NQR_line_MHz": 10.8}, "Cu2": {"Vzz_1e21_V_per_m2": -3.02, "asymmetry": 0.86, "Vzz_axis": "along a", "isotope": "63Cu", "quadrupole_coupling_size_MHz": 16.1, "highest_NQR_line_MHz": 8.97}, "Pd": {"Vzz_1e21_V_per_m2": -6.65, "asymmetry": 0.44, "isotope": "105Pd", "quadrupole_coupling_size_MHz": 106, "highest_NQR_line_MHz": 30.7}, "Ge": {"Vzz_1e21_V_per_m2": -2.95, "asymmetry": 0.82, "isotope": "73Ge", "quadrupole_coupling_size_MHz": 14.0, "highest_NQR_line_MHz": 2.2}}}, "ground_state": {"method": "r²SCAN", "program": "our DFT code", "energy_above_hull_meV_per_atom": 86, "magnetic_order": "none"}, "notes_on_the_results": {"notes": ["By Löwdin's projections, Cu1's d orbitals hold 9.76 electrons, and dxy + dx²−y² − (dxz + dyz)/2 − dz² is −0.05, with z along the axis of Vzz; Cu2's d orbitals hold 9.76 electrons, and dxy + dx²−y² − (dxz + dyz)/2 − dz² is −0.04, with z along the axis of Vzz. These counts move charge from anions to cations, so they compare only between sites with like neighbours, and to about 0.03 electron. A positive imbalance makes Vzz more positive, but uneven p orbitals, which aren't counted, often outweigh it.", "At Pd and Ge, a coarser mesh of k-points may change the gradient by up to a quarter, or by 0.04 × 10²¹ V/m² where it is small.", "Where the asymmetry is near 1, Vzz's sign and axis say little."]}, "run_times": {"this_property": ["Our DFT code, r²SCAN single point with electric field gradients, 2 runs (8 atoms): 12 s (12×12×12 k-mesh) and 26 s (16×16×16 k-mesh) on 16 vCPUs (Intel Xeon).", "Our DFT code, r²SCAN single point (8 atoms, 784 k-points): 35 s on 4 vCPUs (Intel Xeon).", "Together these used 12 vCPU-minutes."]}}